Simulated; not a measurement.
{"formula": "RaPb2Se3", "space_group": "Immm", "property": "effective masses", "method": {"name": "r²SCAN+rVV10 without spin–orbit coupling or phonons, as the bare bands' conductivity masses, averaged over each edge's carriers at 300 K", "program": "The DFT code and BoltzTraP2 26.3.1", "known_error": "Without spin–orbit coupling, masses in compounds of Tl, Pb, Bi, Po or At can be far off, and in our tests on two lead chalcogenides were about four times the measured ones or more."}, "notes": ["A carrier's mass is the harmonic mean over directions.", "The distance to the next band is the least at one k-point, among the states within 0.1 eV of the edge.", "Spin–orbit coupling on its heavy atoms can change the masses markedly.", "Coordinates of k are in the reciprocal axes of the conventional cell.", "The remaining notes are on the crystal's structure and ground state.", "Nearly all the compounds of Ra from which the hull is built are copies of like elements' compounds, so a missing competing phase is likelier than usual.", "Without spin–orbit coupling, the gap in r²SCAN+rVV10 of a compound of Pb, Bi or Po can be far wider than the real one, as it is in PbTe and Bi₂Te₃.", "With spin–orbit coupling a gap in r²SCAN+rVV10 is usually too narrow, so it needn't be nearer the real one than the gap without."], "values": {"electron_mass_mₑ": 0.24, "electron_masses_by_direction_mₑ": {"along b": 0.098, "along a": 0.75, "along c": 1.3}, "electron_density_of_states_mass_mₑ": 0.89, "effective_density_of_conduction_states_at_300_K_per_cm3": 2.1e+19, "conduction_bottom_at": "zone-boundary point k = (0.5, 0.5, 0)", "distance_to_the_next_conduction_band_eV": 0.08, "hole_mass_mₑ": 0.48, "hole_masses_by_direction_mₑ": {"along b": 0.37, "along c": 0.42, "along a": 0.84}, "hole_density_of_states_mass_mₑ": 0.86, "effective_density_of_valence_states_at_300_K_per_cm3": 2e+19, "valence_top_at": "zone-boundary point k = (0.5, 0.5, 0.5)", "distance_to_the_next_valence_band_eV": 0.4}, "structure": {"cell": {"a": 4.473, "b": 6.403, "c": 13.559}, "sites": [["Ra", "2a", 0, 0, 0], ["Pb", "4i", 0, 0, 0.3337], ["Se", "2d", 0.5, 0, 0.5], ["Se", "4j", 0.5, 0, 0.1811]], "relaxed_in": "r²SCAN+rVV10", "starting_structure": "a guess, made by putting other elements into another crystal's structure, with its cell estimated from like compounds, by learned potentials and a fit to DFT's volumes"}, "ground_state": {"method": "r²SCAN+rVV10", "program": "dft", "energy_above_hull_meV_per_atom": 33, "magnetic_order": "none"}, "run_times": {"this_property": ["r²SCAN+rVV10 single point with band energies (6 atoms, 48 k-points, bands at 50 k-points): 28 s on 4 vCPUs (Intel Xeon).", "r²SCAN+rVV10 single point with band energies, 5 runs (6 atoms, 48 k-points): from 22 s (bands at 262 k-points) to 28 s (bands at 320 k-points) on 16 vCPUs (Intel Xeon), summing to 2.1 min.", "BoltzTraP2, band interpolation and Boltzmann transport (6 atoms, 4 bands, 785 irreducible k-points): 20 s on 4 vCPUs (AMD EPYC).", "Together these used 38 vCPU-minutes."]}}